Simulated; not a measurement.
{"formula": "MnNiRhAl", "space_group": "F-43m", "property": "plasma frequency and Fermi velocity", "method": {"name": "r²SCAN", "program": "The DFT code and BoltzTraP2 26.3.1", "known_error": "In our tests on 28 metals, its plasma frequencies missed the measured ones by 13% in the median and were mostly too high, most of all in the magnets Fe and FeSn, at 1.7 and 2.6 times the measured."}, "notes": ["BoltzTraP2 interpolated the bands from 145 irreducible k-points. The sums over the Fermi surface are at 300 K, without spin–orbit coupling. The plasma frequency is Drude's, unscreened. All electrons are taken to have one mean free path λ, which isn't calculated. Correlations that make electrons heavier are left out.", "These are the figures of the magnetic order that is given, and can change much with that order.", "The remaining notes are on the crystal's structure and ground state.", "r²SCAN can give a metal moments that are too large, or that the real one lacks, and can choose the wrong order."], "structure": {"cell": {"a": 5.912}, "sites": [["Mn", "4a", 0, 0, 0], ["Ni", "4c", 0.25, 0.25, 0.25], ["Rh", "4d", 0.75, 0.75, 0.75], ["Al", "4b", 0.5, 0.5, 0.5]], "relaxed_in": "r²SCAN", "starting_structure": "a calculated one from the Open Quantum Materials Database"}, "values": {"plasma_frequency_eV": 5.6, "rms_fermi_velocity_1e5_m_per_s": 7.85, "resistivity_times_mean_free_path_1e-16_ohm_m2": 13.3, "spin_polarisation_of_current_percent": 93}, "ground_state": {"method": "r²SCAN", "program": "dft", "energy_above_hull_meV_per_atom": 51, "magnetic_order": "ferromagnetic"}, "notes_on_the_results": {"notes": ["The mean plasma frequency is 5.49 eV for the majority spin and 1.08 eV for the minority spin, which add in squares. In these sums the two spins have 0.18 and 0.07 states per eV and atom, with root-mean-square velocities of 9.07 and 2.87 × 10⁵ m/s. With one relaxation time, the current's spin polarisation is 93%, in favour of the majority spin."]}, "run_times": {"this_property": ["r²SCAN single point with band energies, 3 runs (4 atoms, 16×16×16 k-mesh, spin-polarised): from 23 s (bands at 145 k-points) to 65 s (bands at 320 k-points) on 4 vCPUs (Intel Xeon), summing to 2.1 min.", "BoltzTraP2, band interpolation and Boltzmann transport, 2 runs (4 atoms, 8 bands): 13 s (145 irreducible k-points) and 14 s (56 irreducible k-points) on 4 vCPUs (AMD EPYC).", "Together these used 10 vCPU-minutes."]}}